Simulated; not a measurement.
{"formula": "Ca3MoN4", "space_group": "Pmn2_1", "property": "lattice thermal conductivity", "of": {"temperature_K": 300}, "method": {"name": "the phonons' Boltzmann equation with three-phonon, four-phonon and isotope scattering, and wave-like tunnelling between branches, on forces from r²SCAN", "program": "The DFT code, phono3py 4.13 and FourPhonon 1.3, with our own scripts for the force constants", "known_error": "In our test of r²SCAN near 300 K on 44 crystals that are bonded in three dimensions, it lay typically 13% above single crystals' measured values and 50% above polycrystals', and one in ten was off by a factor of 2."}, "notes": ["The conductivity is a mean over directions, for the perfect lattice as it is at 0 K, whether or not that survives to this temperature.", "The force constants were fitted to the forces in 86 randomly displaced supercells, with Born charges found by perturbation theory with r²SCAN.", "The strongest bonds set the cubic forces' share, which says little of a loosely held atom.", "The carriers' medians are weighted by the heat that each mode carries, and that of the free path needn't be the product of the other two. These medians follow whichever modes still carry the heat, so more scattering can raise them.", "Branches are counted from the lowest at each wavevector.", "The phonons' mesh has 441 wavevectors, and a listed mode's share of the heat is that of all its equivalent wavevectors together. The modes nearest Γ also stand for the longer waves that the mesh misses, so their shares, and those of the lowest frequencies, depend on the mesh.", "Tunnelling between branches is in the conductivity, and is left out of the shares of the heat and of the medians.", "The crystal is taken as perfectly ordered, and any mixing of its elements on one kind of site, as in a solid solution, would usually lower the conductivity, and greatly if their masses differ widely.", "An element's sites are numbered in the order in which the structure lists them.", "Wavevectors q are in the reciprocal axes of the conventional cell.", "The remaining notes are on the crystal's structure and ground state.", "The gap in r²SCAN is typically 20 to 30% too narrow, by our tests."], "values": {"conductivity_W_per_m_K": 10, "conductivity_by_axis_W_per_m_K": {"a": 9.8, "b": 7.1, "c": 14}, "isotopically_pure_conductivity_W_per_m_K": 10, "conductivity_in_100_nm_grains_W_per_m_K": 6.3, "conductivity_by_axis_within_one_100_nm_grain_W_per_m_K": {"a": 6.1, "b": 4.2, "c": 8.6}, "frequency_below_which_heat_is_carried_in_100_nm_grains_cm-1": {"50%": 90, "90%": 195}, "percent_of_heat_by_the_lowest_three_branches_in_100_nm_grains": 60, "lattice_thermal_diffusivity_mm2_per_s": 5.2, "isochoric_heat_capacity_MJ_per_m3_K": 1.94, "heat_carriers": {"median_free_path_nm": 51, "median_speed_km_per_s": 3.7, "median_lifetime_ps": 14, "percent_of_heat_capacity_that_carries_half_the_heat": 1.3}, "frequency_below_which_heat_is_carried_cm-1": {"50%": 66, "90%": 163}, "percent_of_heat_by_frequency_cm-1": {"0 to 50": 31, "50 to 75": 23, "75 to 100": 16, "100 to 125": 10, "125 to 150": 6, "150 to 175": 4, "175 to 200": 3, "200 to 225": 2, "over 225": 4}, "percent_of_heat_by_branch": {"1": 20, "2": 33, "3": 20, "4": 6, "5": 4, "6": 3, "7 to 48": 14}, "modes_that_carry_the_most_heat": [{"branch": 2, "at": "q = (1/7, 1/7, 1/9)", "equivalent_wavevectors": 8, "frequency_cm-1": 38, "speed_km_per_s": 3.7, "lifetime_ps": 45, "percent_of_heat": 2.6}, {"branch": 2, "at": "q = (0, 1/7, 0)", "equivalent_wavevectors": 2, "frequency_cm-1": 30, "speed_km_per_s": 4.1, "lifetime_ps": 100, "percent_of_heat": 2.6}, {"branch": 2, "at": "q = (1/7, 1/7, 0)", "equivalent_wavevectors": 4, "frequency_cm-1": 39, "speed_km_per_s": 4.0, "lifetime_ps": 65, "percent_of_heat": 2.5}, {"branch": 2, "at": "q = (1/7, 0, 0)", "equivalent_wavevectors": 2, "frequency_cm-1": 26, "speed_km_per_s": 4.2, "lifetime_ps": 110, "percent_of_heat": 2.3}, {"branch": 2, "at": "q = (0, 0, 1/9)", "equivalent_wavevectors": 2, "frequency_cm-1": 30, "speed_km_per_s": 4.1, "lifetime_ps": 85, "percent_of_heat": 2.1}, {"branch": 3, "at": "q = (0, 1/7, 1/9)", "equivalent_wavevectors": 4, "frequency_cm-1": 66, "speed_km_per_s": 6.4, "lifetime_ps": 22, "percent_of_heat": 2.1}, {"branch": 3, "at": "q = (1/7, 1/7, 1/9)", "equivalent_wavevectors": 8, "frequency_cm-1": 77, "speed_km_per_s": 6.0, "lifetime_ps": 14, "percent_of_heat": 2.1}, {"branch": 1, "at": "q = (0, 0, 1/9)", "equivalent_wavevectors": 2, "frequency_cm-1": 28, "speed_km_per_s": 4.0, "lifetime_ps": 87, "percent_of_heat": 2.0}], "heat_capacity_weighted_anharmonic_linewidth_percent_of_frequency": 1.6, "cubic_forces_at_classical_thermal_displacements_percent_of_harmonic": 14, "four_phonon_percent_of_heat_carrying_phonons_scattering": 4, "tunnelling_percent_of_conductivity": 3}, "structure": {"cell": {"a": 7.644, "b": 6.61, "c": 5.173}, "sites": [["Ca", "2a", 0, 0.1512, 0], ["Ca", "4b", 0.2436, 0.3276, 0.5], ["Mo", "2a", 0, 0.8241, 0.4552], ["N", "2a", 0, 0.1041, 0.5291], ["N", "2a", 0, 0.8205, 0.1031], ["N", "4b", 0.2113, 0.6876, 0.5335]], "relaxed_in": "r²SCAN", "starting_structure": "a calculated one from the Open Quantum Materials Database"}, "ground_state": {"method": "r²SCAN", "program": "dft", "energy_above_hull_meV_per_atom": 0, "magnetic_order": "none"}, "notes_on_the_results": {"notes": ["The conductivity would be 4% higher without four-phonon scattering, and 3% lower in the relaxation-time approximation.", "Our own correction for the longest sound waves, which phono3py's mesh samples poorly, gives 12% of the conductivity.", "The grains' walls are taken to scatter every phonon. The conductivity in grains includes 0.33 W/(m K) of tunnelling, which was calculated again with the walls' scattering added to the modes' widths. The values by axis within one grain include tunnelling.", "Tunnelling isn't calculated again for the mean values without four-phonon scattering and with one isotope of each element, but is held at 0.32 W/(m K).", "By the fitted force constants, the lowest optical mode at Γ is 93 cm⁻¹, moving the atoms mostly along a, with 51% of its kinetic energy on Ca (31% on Ca2 and 20% on Ca1), 25% on Mo and 24% on N (15% on N3); and the lowest mode of the waves that double the cell, at q = (0, 1/2, 0), is 32 cm⁻¹, moving the atoms mostly along a, with 43% of its kinetic energy on Ca (28% on Ca2 and 16% on Ca1), 35% on Mo and 21% on N (11% on N3). Under 40 cm⁻¹ the fit can be off by tens of cm⁻¹, and can hide a weak instability. A mode can be low because its atoms are heavy, so these shares needn't show which atom is held most loosely.", "A separate calculation of its harmonic spectrum, by frozen waves, found no imaginary mode at its own wavevectors."]}, "run_times": {"this_property": ["Drawing of randomly displaced supercells: 1 s on 4 vCPUs (AMD EPYC).", "r²SCAN single point, 82 runs: from 6 s (64 atoms, 4 k-points) to 21 s (80 atoms, 2×2×2 k-mesh) on 16 vCPUs (AMD EPYC), summing to 16 min.", "r²SCAN single point, 8 runs: from 15 s (48 atoms, 4 k-points) to 22 s (80 atoms, 2 k-points) on 4 vCPUs (AMD EPYC), summing to 2.5 min.", "r²SCAN DFPT permittivity and Born charges with their ground state (16 atoms, 60 k-points, further k-points of its own for the field's response): 19 s on 16 vCPUs (AMD EPYC).", "phono3py and FourPhonon, phonon Boltzmann transport with three-phonon scattering and randomly sampled four-phonon processes, after a fit of force constants to given forces (16 atoms, 441 three-phonon q-points): 3.7 min on 16 vCPUs (AMD EPYC).", "Together these used 5.5 vCPU-hours."]}}